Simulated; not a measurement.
{"formula": "BaAs2F8", "space_group": "C2/m", "property": "large polarons", "method": {"name": "r²SCAN+rVV10, by Fröhlich's model and Feynman's solution of it, from the band masses, the Born charges and the vibrations at Γ, with the response to a field in r²SCAN", "program": "dft", "known_error": "In our tests on six simple semiconductors and halides, the electrons' coupling lay within 20% of the value that follows from measurements in five (listed by Devreese, arXiv:cond-mat/0004497) and was half of it in CuCl (whose measured phonon we took from memory), and holes, edges of d or f bands and compounds of Pb, Bi or Po weren't tested."}, "notes": ["Spin–orbit coupling is left out. Where an edge is made of the levels of As, other than s levels, it can change that carrier's mass severalfold, and the other values change with the mass.", "Masses are in electron masses, at the polar phonons' energy from each band edge, and α is the Fröhlich coupling. The model leaves out short-range forces, which can trap a carrier whatever its α.", "Here k is in the reciprocal vectors of the cell that is given.", "The remaining notes are on the crystal's structure and ground state.", "The gap of a halide in r²SCAN+rVV10 is typically 25 to 35% too narrow, by our tests."], "caution": "Some of these results are doubtful; see the notes after them.", "values": {"electron_frohlich_coupling": 7.83, "electron_polaron_binding_meV": null, "electron_polaron_mass_m_e": null, "hole_frohlich_coupling": 10.9, "hole_polaron_binding_meV": null, "hole_polaron_mass_m_e": null, "mean_longitudinal_polar_phonon_meV": 36}, "structure": {"cell": {"a": 9.355, "b": 5.044, "c": 6.855, "beta": 97.24}, "sites": [["Ba", "2a", 0, 0, 0], ["As", "4i", 0.3346, 0, 0.3576], ["F", "4i", 0.1374, 0, 0.4109], ["F", "4i", 0.5064, 0, 0.7986], ["F", "8j", 0.2291, 0.2476, 0.8104]], "relaxed_in": "r²SCAN+rVV10", "starting_structure": "a calculated one from the Alexandria database"}, "ground_state": {"method": "r²SCAN+rVV10", "program": "dft", "energy_above_hull_meV_per_atom": 36, "magnetic_order": "none"}, "notes_on_the_results": {"notes": ["ε∞ is 2.53 and ε₀ is too large to be sure of, and 1/ε∞ − 1/ε₀, as a mean over directions, is 0.289. The longitudinal polar modes that screen most lie between 13 and 76 meV. One mean stands for them only roughly.", "Electrons, at a point near k = (0, 0.51, 0): the conductivity mass is 1.6, and α uses ⟨√m⟩² = 1.7. Summed over the polar modes, α is 7.83, and with a mean phonon of 36 meV the length √(ħ/2mω) is 7.7 Å. The polaron is bound by 342 meV, and its mass is 85. With the band's anisotropy, the coupling is taken to add to the polaron's mass as α = 8.74 would in a round band. By direction and band, the masses run from about 0.98 to 4.2 or more, so one mass stands for them only roughly. The polaron's binding and mass count as no value, since so strongly coupled a carrier may well trap itself and hop, which a large polaron's model doesn't describe.", "Holes, at a point near k = (0, 0.47, 0): the conductivity mass is 3.2, and α uses ⟨√m⟩² = 3.3. Summed over the polar modes, α is 10.90, and with a mean phonon of 35 meV the length √(ħ/2mω) is 5.7 Å. The polaron is bound by 547 meV, and its mass is 660. The polaron's binding and mass count as no value, since so strongly coupled a carrier may well trap itself and hop, which a large polaron's model doesn't describe.", "The lowest vibration at Γ, at 8i cm⁻¹, is too near zero to tell whether the crystal would distort."]}, "run_times": {"this_property": ["r²SCAN+rVV10 finite-difference Γ-point phonons with their ground state (11 atoms, 60 k-points): 48 s on 16 vCPUs (Intel Xeon).", "r²SCAN DFPT permittivity and Born charges with their ground state (11 atoms, 60 k-points, further k-points of its own for the field's response): 10 s on 16 vCPUs (AMD EPYC).", "r²SCAN+rVV10 single point with band energies, 2 runs (11 atoms, 60 k-points, bands at 197 k-points): 7 to 8 s each on 16 vCPUs.", "r²SCAN+rVV10 single point with band energies (11 atoms, 60 k-points, bands at 1 k-point): 9 s on 4 vCPUs (Intel Xeon).", "Together these used 20 vCPU-minutes."]}}